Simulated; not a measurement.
{"formula": "AgGaGeO4", "space_group": "I-4", "property": "surface energy and band edges", "of": {"face": "(1 1 0)", "termination": "half a plane of AgGa, with O at 0.39 Å beneath it as cut"}, "method": {"name": "r²SCAN on a slab", "program": "dft"}, "notes": ["The cut leaves half of one plane on each side, and a face that ends in a whole plane can have very different values.", "The cut breaks 7.1 Ag–O (2.39 Å) and 7.1 Ga–O (1.84 Å) bonds per nm², for the two new faces together.", "The slab is bare and stoichiometric. A learned potential (PET-OMat) chose its cut and starting positions, from which r²SCAN relaxed it, with its middle held.", "The remaining notes are on the crystal's structure and ground state.", "r²SCAN puts Cu's and Ag's filled d levels too high, so such a compound's gap is typically 0.8 to 1.5 eV too narrow, and can close."], "caution": "Some of these results are doubtful; see the notes after them.", "structure": {"cell": {"a": 5.148, "c": 7.786}, "sites": [["Ag", "2a", 0, 0, 0], ["Ga", "2b", 0, 0, 0.5], ["Ge", "2c", 0, 0.5, 0.25], ["O", "8g", 0.1525, 0.2603, 0.3738]], "relaxed_in": "r²SCAN", "starting_structure": "a calculated one from the Alexandria database", "slab": {"atoms": 56, "thickness_A": 14.6, "surface_cell": {"a": 7.28, "b": 7.79, "gamma": 90.0}}}, "values": {"surface_energy_J_per_m2": null, "ionisation_energy_eV": null, "electron_affinity_eV": null}, "ground_state": {"method": "r²SCAN", "program": "dft", "energy_above_hull_meV_per_atom": 67, "magnetic_order": "none"}, "notes_on_the_results": {"notes": ["More than 3.5 Å below the face, neighbouring atoms move 1.1 Å against each other as the slab relaxes, so it may no longer be a piece of this crystal. So its figures are unreliable, and none is given as a value."], "on_the_method": {"known_error": "None applies, since it gives no value."}}, "run_times": {"this_property": ["The learned potential PET-OMat, first guess at the structure, which DFT may not use (7 atoms): 13 s on 4 vCPUs (Intel Xeon).", "The learned potential PET-OMat, screening and relaxations of candidate slabs, 4 runs (at most 128 atoms): from 76 s (1 face) to 10 min (14 faces) on 16 vCPUs, summing to 16 min.", "r²SCAN relaxation in a fixed cell, 7 runs (cell with vacuum): from 18 s (28 atoms, 12 k-points, 6 steps) to 1.8 min (56 atoms, 9 k-points, 8 steps) on 16 vCPUs, summing to 5.2 min.", "r²SCAN single point, 9 runs: from 8 s (7 atoms, 112 k-points) to 36 s (28 atoms, 6 k-points, cell with vacuum) on 4 vCPUs, summing to 3.0 min.", "r²SCAN single point, 11 runs: from 15 s (28 atoms, 16 k-points, cell with vacuum) to 1.9 min (42 atoms, 121 k-points, cell with vacuum) on 16 vCPUs, summing to 5.4 min.", "r²SCAN single point with band energies, 3 runs (42 atoms, cell with vacuum): from 38 s (12 k-points, bands at 22 k-points) to 43 s (12 k-points, bands at 29 k-points) on 16 vCPUs (AMD EPYC), summing to 2.0 min.", "r²SCAN single point with band energies, 2 runs (7 atoms, bands at 1 k-point): 5 s (4×4×4 k-mesh) and 6 s (5×5×5 k-mesh) on 4 vCPUs (Intel Xeon).", "HSE06 single point with band energies (7 atoms, 5×5×5 k-mesh, bands at 2 k-points): 15 s on 16 vCPUs (AMD EPYC).", "HSE06 single point, 3 runs (28 atoms, cell with vacuum): from 35 s to 46 s (both of those: 6 k-points) on 16 vCPUs (AMD EPYC), summing to 2.0 min.", "Together these used 8.4 vCPU-hours.", "These runs were for 5 cuts of its faces together."]}}